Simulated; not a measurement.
{"formula": "Sr2ZrMoO6", "space_group": "P2_1/c", "property": "altermagnetism and spin splitting", "method": {"name": "r²SCAN+U (U = 2.7 eV on Mo)", "program": "dft", "known_error": "Its classing of a given order agreed with a second analysis for all 137 antiferromagnets in our tests, so it is as sure as the calculated order and structure."}, "notes": ["In the calculated order, spins are opposed in half of the Mo–Mo pairs at 5.73 Å and in all at 5.77 Å. The real crystal's pattern can be another.", "The remaining notes are on the crystal's structure and ground state.", "The gap in r²SCAN+U may be too narrow, but a U on Mo or W can also open a gap in a crystal that is really a metal.", "r²SCAN+U can choose the wrong magnetic order, or give one to a crystal that really has none."], "structure": {"cell": {"a": 5.769, "b": 5.763, "c": 9.897, "beta": 125.54}, "sites": [["Sr", "4e", 0.2432, 0.0235, 0.7498], ["Zr", "2a", 0, 0, 0], ["Mo", "2d", 0.5, 0, 0.5], ["O", "4e", 0.1847, 0.2245, 0.4633], ["O", "4e", 0.2477, 0.7294, 0.4656], ["O", "4e", 0.3216, 0.0115, 0.2553]], "relaxed_in": "r²SCAN+U (U = 2.7 eV on Mo)", "starting_structure": "a calculated one from the Alexandria database"}, "values": {"is_altermagnet": false, "largest_spin_moment_within_a_sphere_μB": 1.08, "best_other_order_less_best_altermagnet_meV_per_magnetic_atom": null}, "ground_state": {"method": "r²SCAN+U", "program": "dft", "energy_above_hull_meV_per_atom": 4, "magnetic_order": "antiferromagnetic"}, "notes_on_the_results": {"notes": ["It isn't an altermagnet, since a translation takes one spin's atoms to the other's, which makes the two spins' bands the same at every k-point."]}}